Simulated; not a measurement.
{"formula": "Cs4Co3F10", "space_group": "P-1", "property": "effective masses", "method": {"name": "r²SCAN+U without spin–orbit coupling or phonons, as the bare bands' conductivity masses, averaged over each edge's carriers at 300 K", "program": "The DFT code and BoltzTraP2 26.3.1"}, "notes": ["A carrier's mass is the harmonic mean over directions.", "The distance to the next band is the least at one k-point, among the states within 0.1 eV of the edge.", "A density-of-states mass is that of one band with both spins which would hold as many carriers.", "The moments are held in their order, which a real crystal may have lost at 300 K. Another order, even of nearly the same energy, can halve or double a heavy mass.", "Values are capped at 50 mₑ. A heavier mass is only rough, and the interpolation's noise can make it far too light.", "These masses can depend strongly on the U, and with the same U two codes differed by a quarter in one of our tests. Real carriers in such a crystal may hop as small polarons, which are left out.", "Coordinates of k are in the reciprocal axes of the conventional cell.", "The remaining notes are on the crystal's structure and ground state.", "The crystal's structure is within 0.1 Å of space group Cmce.", "In our tests on five chlorides and bromides, the gap in r²SCAN with a U was up to 1.5 eV too narrow. We have tested no fluoride, whose gap may be several eV too narrow.", "r²SCAN+U can choose the wrong magnetic order, or give one to a crystal that really has none.", "With a U, an order of the d orbitals can distort a crystal far more than it really does."], "caution": "Some of these results are doubtful; see the notes after them.", "values": {"electron_mass_mₑ": "over 50", "electron_masses_by_direction_mₑ": {"at 10° from the normal to the ac plane": "over 50", "at 10° from a": "over 50", "along c": "over 50"}, "electron_density_of_states_mass_mₑ": 14, "effective_density_of_conduction_states_at_300_K_per_cm3": 1.4e+21, "conduction_bottom_at": "Γ", "distance_to_the_next_conduction_band_of_its_spin_eV": 0.17, "distance_to_the_conduction_bottom_of_the_other_spin_eV": 0.03, "hole_mass_mₑ": "over 50", "hole_masses_by_direction_mₑ": {"at 2° from a": "over 50", "at 2° from the normal to the ac plane": "over 50", "along c": "over 50"}, "hole_density_of_states_mass_mₑ": 18, "effective_density_of_valence_states_at_300_K_per_cm3": 2e+21, "valence_top_at": "zone-boundary point k = (0, 0.5, 0)", "distance_to_the_next_valence_band_of_its_spin_eV": 0.02, "distance_to_the_valence_top_of_the_other_spin_eV": 0.02}, "structure": {"cell": {"a": 6.204, "b": 7.9, "c": 13.872, "alpha": 90.07, "beta": 90.06, "gamma": 113.01}, "sites": [["Cs", "2i", 0.0432, 0.0869, 0.3614], ["Cs", "2i", 0.2417, 0.4882, 0.1096], ["Cs", "2i", 0.2551, 0.5107, 0.6094], ["Cs", "2i", 0.4567, 0.9122, 0.8602], ["Co", "1a", 0, 0, 0], ["Co", "1f", 0.5, 0, 0.5], ["Co", "2i", 0.1226, 0.2406, 0.8459], ["Co", "2i", 0.3786, 0.7579, 0.3451], ["F", "2i", 0.0221, 0.0492, 0.1456], ["F", "2i", 0.115, 0.8001, 0.0377], ["F", "2i", 0.1334, 0.7702, 0.2507], ["F", "2i", 0.1848, 0.8019, 0.4625], ["F", "2i", 0.2449, 0.4902, 0.3549], ["F", "2i", 0.2525, 0.5092, 0.8542], ["F", "2i", 0.3148, 0.1982, 0.9622], ["F", "2i", 0.3622, 0.2311, 0.7479], ["F", "2i", 0.3838, 0.1988, 0.5373], ["F", "2i", 0.4759, 0.9515, 0.6459]], "relaxed_in": "r²SCAN+U (U = 2.3 eV on Co)", "starting_structure": "a measured one from the Crystallography Open Database"}, "ground_state": {"method": "r²SCAN+U", "program": "dft", "energy_above_hull_meV_per_atom": 0, "magnetic_order": "ferrimagnetic"}, "notes_on_the_results": {"notes": ["The conduction band comes within 0.02 eV of its bottom at the zone-boundary point k = (0, 0, 0.5) too.", "Electrons, whose edge lies at Γ: 240 mₑ at 10° from the normal to the ac plane, 450 at 10° from a and over 100000 along c, with a harmonic mean of 480. Their band comes within 0.02 eV of that edge at the zone-boundary point k = (0, 0, 0.5), where the gap counts as direct. Their density-of-states mass, that of one band with both spins which would hold as many carriers as all their valleys do, is 14.3 mₑ. At the edge's own wavevector, the next band of its spin lies 0.18 eV higher. Among the states within 0.1 eV of the edge, that vertical distance falls to about 0.17 eV. The other spin's edge lies about 0.03 eV higher.", "The valence band comes within 0.02 eV of its top at the zone-boundary point k = (0, 0, 0.5) too.", "Holes, whose edge lies at the zone-boundary point k = (0, 0.5, 0): 300 mₑ at 2° from a, 1200 at 2° from the normal to the ac plane and 42000 along c, with a harmonic mean of 710. Their band comes within 0.02 eV of that edge at the zone-boundary point k = (0, 0, 0.5), where the gap counts as direct. Their density-of-states mass, that of one band with both spins which would hold as many carriers as all their valleys do, is 18.4 mₑ. At the edge's own wavevector, the next band of its spin lies 0.15 eV lower. Among the states within 0.1 eV of the edge, that vertical distance falls to about 0.02 eV. The other spin's edge lies about 0.02 eV lower.", "HSE06 puts the valence top at zone-boundary point k = (0.5, 0, −0.5), so the holes' masses may differ from these.", "The remaining notes are on the crystal's structure and ground state.", "The crystal's relaxation began in space group Cmce with 34 atoms in the primitive cell, and didn't keep that symmetry.", "Its opposed Co moments are equal, as in an antiferromagnet, and it counts as ferrimagnetic only because no symmetry relates their sites."], "on_the_method": {"known_error": "We have no test on magnets or on bands as narrow as its electrons' and holes', whose masses depend strongly on the functional and the U, and whose real carriers often hop as small polarons."}}, "run_times": {"this_property": ["r²SCAN+U single point with band energies, 7 runs (34 atoms, 96 k-points, spin-polarised): from 67 s (bands at 1 k-point) to 3.4 min (bands at 160 k-points) on 16 vCPUs (AMD EPYC), summing to 17 min.", "BoltzTraP2, band interpolation and Boltzmann transport (34 atoms, 17 bands, 58 irreducible k-points): 3 s on 4 vCPUs (AMD EPYC).", "Together these used 4.6 vCPU-hours."]}}